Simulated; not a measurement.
{"property": "adsorption energy", "adsorbate": "NF3", "adsorbate_name": "nitrogen trifluoride", "adsorbate_formula": "F3N", "surface": "bare amorphous InGaZnO₄", "series": ["Adsorption of fluorinating gases on bare amorphous InGaZnO₄, changing the gas", "Adsorption of the compounds MF3 on bare amorphous InGaZnO₄, changing the central atom M"], "definition": "The energy of the slab with one adsorbate, less those of the relaxed clean slab and the free adsorbate, so that a negative one means binding. It has no zero-point, thermal or spin–orbit term.", "method": "Plane-wave PAW DFT, with a dipole correction and Gaussian smearing of 0.01 eV, extrapolated to none. r²SCAN+rVV10 relaxed the slabs at a cutoff of 570 eV with the Γ point. rev-vdW-DF2, RPBE-D3, HSE06-D3 and ωB97M-V are self-consistent single points on those structures, at 510 eV (570 for ωB97M-V). D3 is the dftd3 library's, with zero damping for RPBE and Becke–Johnson damping for HSE06. The free adsorbate is in a box, at Γ. The DFT code's cutoffs are the middle of a smooth edge, and its single points have its search for lower electronic states. The slab's runs have no spin, and that with the adsorbate was tested for a magnetic state.", "slab": "The slab was cut from a glass that the learned potential PET-MAD-S 1.6 quenched from the melt, and that r²SCAN+rVV10 relaxed to zero stress. Its lower part is held, and carries three split water molecules. That potential placed the water, and annealed the slab, and r²SCAN+rVV10 then chose among several forms. Its cell has 51 O, 12 Zn, 12 In, 12 Ga and 6 H, and one adsorbate on one side, which is 0.86 per nm².", "search": "The learned potential PET-MAD with D3 and another learned potential proposed poses from 208 starts and 48 further moves. DFT took a few steps in 13 trials, and went on to relax 6. The search was for the whole molecule, and didn't look for its reactions, whose products may lie much lower. Starts were put in contact, so a barrier may lie between the gas and a structure here.", "known_errors": "Against 25 measured energies of small molecules on bare MgO, TiO₂ and ZnO, r²SCAN+rVV10 passed our check. It missed them by 0.12 eV on average (20% of their mean), always binding too strongly, and changes between like cases by 0.08 eV (23%). The other methods' errors in the energies were 9% in rev-vdW-DF2, 17% in RPBE-D3, 24% in HSE06-D3 and 19% in ωB97M-V. None of those adsorbates had F, so this case counts as unchecked. In 76 adsorptions of molecules on silicon and, less often, its oxide and nitride, mostly weak ones, the mean differences from our values corrected to CCSD(T) were 8% (0.05 eV) for r²SCAN+rVV10, 10% for rev-vdW-DF2, 12% for ωB97M-V, 15% for RPBE-D3 and 17% for HSE06-D3. In 70 random cases, two searches that were at least as thorough as this one differed by over 0.05 eV in five (by up to 1.2 eV, or about 50%), and in a sixth only one of them found a minimum with the molecule whole. So a lower structure is missed in a few per cent or more. In 25 cases, 1.3 to 2 times the area moved the energy by 0.02 eV on average (1%), and 0.19 at most. In 27 cases on nine crystalline faces, a slab half as thick again moved it by 0.01 eV on average (1%) and 0.08 at most, but on rutile TiO₂(110) the thickness moved it by up to 0.3 eV (12%). ", "notes": ["This is one patch of 1.2 nm² of one glass, whose sites differ from each other and from other patches'."], "adsorption_energy_eV": {"r²SCAN+rVV10": -0.5, "rev-vdW-DF2": -0.31, "RPBE-D3": -0.21, "HSE06-D3": -0.37, "ωB97M-V": -0.44}, "agreement": "The 5 functionals agree on the sign. They span 0.29 eV, or 58% of r²SCAN+rVV10's value.", "lower_product_from_another_start": {"about": "So in r²SCAN+rVV10 the whole adsorbate is at best metastable. The barrier to this wasn't calculated and may be high, and other products may lie lower.", "binding": "It is split into NO (with O from the slab, bonded to the surface's O), F (bonded to the surface's In and Zn) and 2 × F (bonded to the surface's Ga). Within the adsorbate 3 F–N bonds opened. Within the slab 2 In–O and 2 Ga–O bonds opened and 1 Ga–O, 1 In–O and 1 Zn–O bonds formed.", "energy_from_the_same_zero_eV": {"r²SCAN+rVV10": -5.98, "rev-vdW-DF2": -5.47, "RPBE-D3": -5.47, "HSE06-D3": -5.65, "ωB97M-V": -6.01}}, "in_r²SCAN+rVV10": {"geometry": {"about": "A bond here is a distance within 0.4 Å of the sum of two covalent radii, or 0.3 Å with H, and a partial one within about 0.7 Å.", "binding": "Its N is near enough to the surface's Zn for a long or partial bond.", "bonds_to_the_surface": {"adsorbate N (which had bonds to 3 F) to surface Zn (which had bonds to 3 O)": {"ang": [2.34], "bond_index_ICOBI": [0.09]}}, "height_of_its_lowest_N_over_the_outermost_O_ang": 0.4, "its_most_changed_bonds_free_and_adsorbed_ang": {"F–N": [[1.381, 1.353], [1.381, 1.355], [1.381, 1.399]]}, "angles_free_and_adsorbed_deg": {"at its bonded N": [[101.6, 101.6, 101.6], [102.6, 102.8, 103.9]]}, "largest_move_in_the_slab_but_for_H_ang": {"Zn": 0.09}, "shortest_distance_to_its_periodic_images_ang": 8.77}, "parts_of_the_energy_eV": {"straining_the_slab": 0.02, "straining_the_adsorbate": 0.03, "joining_the_two_in_those_shapes": -0.55}, "rVV10's_term_within_the_whole_eV": -0.19, "bader_charges_e": {"net_on_the_adsorbate's_atoms": 0.02, "at_its_closest_bonds_before_and_after": {"adsorbate N (which had bonds to 3 F)": [0.88, 0.83], "surface Zn (which had bonds to 3 O)": [1.28, 1.29]}}, "dipole_of_the_free_adsorbate_debye": 0.22, "shift_of_the_vacuum_level_on_adsorption_eV": -0.32, "vibrations": {"about": "Harmonic and unscaled. The slab is fixed. Modes against the surface are rough, and those under 100 cm⁻¹ aren't listed.", "free_per_cm": [1048, 856, 853, 647, 484, 484], "adsorbed_per_cm": [1079, 919, 845, 656, 494, 484, 128, 107], "change_of_zero_point_energy_on_adsorption_eV": 0.03}, "other_relaxed_structures": [{"binding": "Its N is bonded to 1 Zn of the surface.", "closest_bonds": ["adsorbate N (which had bonds to 3 F) to surface Zn (which had bonds to 3 O), 2.32 Å"], "energy_from_the_same_zero_eV": -0.5}], "structure": {"about": "In Å, from the slab's nearest atom, with z along the outward normal.", "cell_ang": [[10.829, 0.0, 0.0], [0.318, 10.751, 0.0], [0.0, 0.0, 28.0]], "adsorbate": ["N 0.62 -0.18 2.25", "F -0.27 -0.60 3.18", "F 1.71 -1.04 2.44", "F 1.08 0.99 2.75"], "nearest_atoms_of_the_slab": ["Zn 0.00 0.00 0.00", "Zn 2.31 -2.80 0.31", "O 0.35 1.84 -0.15", "O 1.34 -1.28 -0.65", "O 2.29 3.74 1.85", "O -1.90 -2.97 1.49", "O 1.11 -4.01 0.98", "O 4.01 -2.12 0.16", "Zn 3.38 -0.45 -0.50", "O -1.87 -0.23 -0.28", "O 3.15 1.39 -0.46"]}}, "orbital_levels_from_the_vacuum_eV": {"about": "A thin slab's edges differ from a thick crystal's, and may be those of either face. An empty level within 1.2 eV of the vacuum is left out.", "r²SCAN+rVV10": {"clean_slab_over_the_whole_zone": {"highest_filled": -7.22, "lowest_empty": -5.28}, "free_adsorbate": {"highest_filled": -9.03}, "with_the_adsorbate_on_the_mesh": {"highest_filled": -6.97, "lowest_empty": -4.95, "shares_of_those_on_the_adsorbate": [0.0, 0.0]}}, "HSE06": {"clean_slab_over_the_whole_zone": {"highest_filled": -8.01, "lowest_empty": -4.99}, "free_adsorbate": {"highest_filled": -10.1}, "with_the_adsorbate_on_the_mesh": {"highest_filled": -7.77, "lowest_empty": -4.67, "shares_of_those_on_the_adsorbate": [0.0, 0.0]}}}, "runs_below": "They are those on the slab with its adsorbate, and any that ran out of memory. The references' had like inputs, and are left out with their warnings. The first steps were stopped after six on purpose, which the DFT code can call a failure.", "run_times": ["relaxations with a learned potential, and not DFT (97 atoms): 24 s on one shared H100.", "search for poses with the learned potential PET-MAD-S 1.6.0 and D3 (97 atoms): 928 s on 16 vCPUs (AMD EPYC).", "r²SCAN+rVV10 first steps from several poses in the DFT code, 4 runs (97 atoms): 169 to 396 s each on 8 vCPUs (AMD EPYC, Intel Xeon).", "r²SCAN+rVV10 relaxation, 4 runs (97 atoms): 75 to 387 s each on 8 vCPUs (AMD EPYC, Intel Xeon).", "r²SCAN+rVV10 forces at displaced structures, for vibrations, in the DFT code (97 atoms): 732 s on 8 vCPUs (AMD EPYC).", "r²SCAN+rVV10 single point, 3 runs (97 atoms): 77 to 154 s each on 8 vCPUs (AMD EPYC).", "rev-vdW-DF2 and RPBE single points, 2 runs (97 atoms): 49 to 128 s each on 8 vCPUs (Intel Xeon).", "HSE06 single point, 2 runs (97 atoms): 268 to 980 s each on 8 vCPUs (AMD EPYC, Intel Xeon).", "ωB97M-V single point, 2 runs (97 atoms): 1,066 to 3,007 s each on 8 vCPUs (Intel Xeon)."]}